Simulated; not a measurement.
{"formula": "CaBiO3", "space_group": "R3", "property": "surface energy and band edges", "of": {"face": "(1 0 -1 7)", "terminations": ["O, with CaO at 0.50 Å and O at 1.26 Å beneath it as cut", "O, with Bi at 0.49 Å, O at 0.62 Å and Bi at 1.35 Å beneath it as cut"]}, "method": {"name": "r²SCAN on a slab", "program": "dft"}, "notes": ["The cut isn't flat, but goes round some atoms.", "The cut breaks 9.4 Bi–O (2.17 to 2.49 Å) and 9.4 Ca–O (2.34 to 2.47 Å) bonds per nm², for the two new faces together.", "The slab's two sides differ, so its energy and stress are their means, and any pair of numbers is in the order of the terminations.", "The slab is bare and stoichiometric. A learned potential (PET-OMat) chose its cut.", "The values leave out spin–orbit coupling.", "The remaining notes are on the crystal's structure and ground state.", "The gap in r²SCAN is typically 20 to 30% too narrow, by our tests."], "caution": "Some of these results are doubtful; see the notes after them.", "values": {"mean_surface_energy_J_per_m2": null, "ionisation_energy_eV": null, "electron_affinity_eV": null}, "structure": {"cell": {"a": 5.818, "c": 15.287}, "sites": [["Ca", "3a", 0, 0, 0], ["Ca", "3a", 0, 0, 0.494], ["Bi", "3a", 0, 0, 0.2181], ["Bi", "3a", 0, 0, 0.7081], ["O", "9b", 0.0443, 0.7081, 0.7734], ["O", "9b", 0.0612, 0.3761, 0.2813]], "relaxed_in": "r²SCAN", "starting_structure": "a calculated one from the Alexandria database", "slab": {"atoms": 90, "thickness_A": 18.0, "surface_cell": {"a": 5.82, "b": 13.14, "gamma": 102.8}}}, "ground_state": {"method": "r²SCAN", "program": "dft", "energy_above_hull_meV_per_atom": 20, "magnetic_order": "none"}, "notes_on_the_results": {"notes": ["As cut, the slab has an electric field inside, from a polar cut or from charge that passes between its sides, and it wasn't relaxed. Another termination of this face needn't have one. Such a field tilts a slab's levels, and makes its energy depend on its thickness. So its figures are unreliable, and none is given as a value.", "The remaining notes are on the crystal's structure and ground state.", "The crystal lies 20 meV per atom above another structure of this formula, one from OQMD in space group R3 too but with its atoms arranged differently."], "on_the_method": {"known_error": "None applies, since it gives no value."}}, "run_times": {"this_property": ["The learned potential PET-OMat, first guess at the structure, which DFT may not use (10 atoms): 9 s on 4 vCPUs (Intel Xeon).", "The learned potential PET-OMat, screening and relaxations of candidate slabs, 6 runs (at most 128 atoms): from 79 s (1 face) to 7.0 min (14 faces) on 16 vCPUs, summing to 15 min.", "r²SCAN single point, 34 runs: from 12 s (40 atoms, 16 k-points, cell with vacuum) to 14 min (90 atoms, 50 k-points, cell with vacuum) on 16 vCPUs (Intel Xeon), summing to 2.1 h.", "r²SCAN single point, 9 runs: from 18 s (10 atoms, 96 k-points) to 41 s (40 atoms, 4 k-points, cell with vacuum) on 4 vCPUs (Intel Xeon), summing to 4.0 min.", "r²SCAN relaxation in a fixed cell, 8 runs (cell with vacuum): from 51 s (40 atoms, 6 k-points, 8 steps) to 20 min (120 atoms, 20 k-points, 13 steps) on 16 vCPUs (Intel Xeon), summing to 40 min.", "r²SCAN single point with band energies (60 atoms, 12 k-points, bands at 20 k-points, cell with vacuum): 3.0 min on 16 vCPUs (Intel Xeon).", "r²SCAN single point with band energies, 2 runs (10 atoms, bands at 1 k-point): 11 s (4×4×4 k-mesh) and 12 s (100 k-points) on 4 vCPUs (Intel Xeon).", "HSE06 single point with band energies (10 atoms, 100 k-points, bands at 3 k-points): 62 s on 16 vCPUs (Intel Xeon).", "HSE06 single point, 2 runs (cell with vacuum): 54 s (40 atoms, 4 k-points) and 9.3 min (60 atoms, 8 k-points) on 16 vCPUs (Intel Xeon).", "Together these used 52 vCPU-hours.", "These runs were for 10 cuts of its faces together."]}}